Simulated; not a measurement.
{"formula": "Ag6GeF12", "space_group": "R-3", "property": "relaxed structure and formation energy", "method": {"name": "r²SCAN", "program": "dft", "known_error": "On oxides and halides in our tests, it missed measured formation enthalpies by 0.07 eV per atom and volumes by 1% on average. Its competing phases and elements may have used any of our builds. Put on one zero, their energies agreed within 0.13 meV per atom in nine of ten, but about one magnetic run in fifty ended in another state."}, "notes": ["A learned potential took the relaxation's first steps, and DFT finished it. No distortion of lower symmetry was looked for, except any that an order of spins or orbitals brings, so the crystal may be unstable against one.", "The hull is built from a list of measured and predicted phases of these elements, in the same method. Most of those were relaxed by a learned potential and then loosely by DFT, which in a few left the potential's cell as it was.", "In our tests the cohesive energies of 22 transition metals missed by 0.4 eV per atom on average, and a compound carries its elements' errors in proportion.", "The states at the Fermi level are averaged over about 0.1 eV.", "A label such as F1 counts that element's sites, in the structure's order.", "The formation energy is relative to fcc Ag, diamond Ge and F₂ molecules.", "Our list of phases has no other structure of this formula, so none was compared.", "Without a U, r²SCAN can turn an insulating oxide or halide with moments into a metal.", "r²SCAN can give a metal moments that are too large, or that the real one lacks, and can choose the wrong order."], "caution": "Some of these results are doubtful; see the notes after them.", "values": {"formation_energy_eV_per_atom": -1.636, "energy_above_hull_meV_per_atom": 4, "cohesive_energy_eV_per_atom": 3.3, "band_gap_eV": 0.0, "states_at_fermi_level_per_eV_per_atom": 0.41, "unenhanced_sommerfeld_coefficient_mJ_per_K2_per_mol_of_atoms": 0.96, "density_g_per_cm3": 5.66, "volume_Å3_per_atom": 14.65, "magnetic_order": "ferromagnetic", "kind_of_order_is_decided_in_this_method": false, "net_moment_μB_per_formula_unit": 2.0, "dimensions_of_bonding": 3, "is_polar": false, "nearest_neighbours_Å": {"Ge–F": 1.81, "Ag–F": 2.17}, "neighbours": {"Ag": "7 F at 2.17 to 2.83 Å", "Ge": "6 F at 1.81 Å [GeF₆ octahedron]", "F1": "4 Ag at 2.17 to 2.45 Å", "F2": "1 Ge at 1.81 Å and 3 Ag (1 at 2.51, 1 at 2.67 and 1 at 2.83 Å)"}, "shortest_distances_of_other_pairs_Å": {"Ag–Ag": 3.66, "Ag–Ge": 3.72}, "lowest_mixture_of_other_formulas": [{"formula": "Ag2GeF6", "space_group": "P2_1/c", "share_of_atoms": 0.474, "formation_energy_eV_per_atom": -2.054, "structure_is_from": "Alexandria"}, {"formula": "Ag3F4", "space_group": "I-42d", "share_of_atoms": 0.368, "formation_energy_eV_per_atom": -1.241, "structure_is_by_analogy": true}, {"formula": "AgF2", "space_group": "Pbca", "share_of_atoms": 0.158, "formation_energy_eV_per_atom": -1.328, "structure_is_from": "the Materials Project"}], "energy_above_that_mixture_meV_per_atom": 4}, "structure": {"cell": {"a": 9.981, "c": 9.678}, "sites": [["Ag", "18f", 0.0423, 0.2475, 0.6513], ["Ge", "3a", 0, 0, 0], ["F", "18f", 0.0229, 0.2333, 0.3988], ["F", "18f", 0.06, 0.1701, 0.8939]], "relaxed_in": "r²SCAN", "before_relaxation": {"source": "a calculated one from the Open Quantum Materials Database", "space_group": "R-3", "cell": {"a": 9.877, "c": 9.539}, "sites": [["Ag", "18f", 0.0428, 0.2468, 0.6514], ["Ge", "3a", 0, 0, 0], ["F", "18f", 0.0244, 0.2339, 0.4003], ["F", "18f", 0.0634, 0.174, 0.8913]]}}, "notes_on_the_results": {"notes": ["Through its 7 F, Ag shares edges with 8 Ag and 1 Ge, and corners with 2 Ag and 1 Ge. Through its 6 F, Ge shares edges with 6 Ag, and corners with 6 Ag.", "The relaxed crystal is itself among the listed phases, one from OQMD.", "The magnetic order is undecided, since the lowest states are too close to rank with confidence.", "Its Fermi level lies about 0.3 eV below a gap of about 1.5 eV, with 2 holes between them for every 19 atoms."]}, "run_times": {"relaxation_and_ground_state": ["The learned potential PET-MAD, first guess at the structure, which DFT may not use (19 atoms): 22 s on 4 vCPUs (AMD EPYC).", "r²SCAN single point, 2 runs (19 atoms): 14 s (5×5×5 k-mesh, light settings) and 22 s (54 k-points, spin-polarised) on 4 vCPUs (AMD EPYC).", "r²SCAN single point, 11 runs (spin-polarised, light settings): from 9 s to 41 s (both of those: 19 atoms, 5×5×5 k-mesh) on 16 vCPUs (AMD EPYC), summing to 4.5 min.", "r²SCAN relaxation, 4 runs (spin-polarised): from 27 s (19 atoms, 324 k-points, 2 steps) to 48 s (38 atoms, 162 k-points, 5 steps) on 16 vCPUs (AMD EPYC), summing to 2.5 min.", "r²SCAN single point with band energies, 2 runs (19 atoms, 324 k-points, spin-polarised): 21 s (bands at 3 k-points) and 40 s (bands at 156 k-points) on 16 vCPUs (AMD EPYC).", "Together these used 2.2 vCPU-hours."]}}